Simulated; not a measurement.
{"formula": "Ti2V3Fe", "space_group": "R-3m", "property": "pair of antisites", "of": {"defect": "Fe and V on each other's sites", "charge": 0}, "method": {"name": "r²SCAN supercell, relaxed in a fixed cell", "program": "dft", "known_error": "It wasn't checked against measurement; in our tests larger cells changed it by up to 0.52 eV, and may change it by more where the two atoms aren't neighbours or leave their sites."}, "notes": ["Two nearby atoms of unlike elements, from among Fe, Ti and V, were exchanged in an antiferromagnetic supercell of 48 atoms that repeats every 9.6 Å, and all atoms were relaxed in the fixed cell.", "The remaining notes are on the crystal's structure and ground state.", "r²SCAN puts the magnetic metals Cr, Fe and Co too low in energy beside many of their compounds, so one that has been made can seem unstable, most of all where that element is among its competing phases."], "caution": "Some of these results are doubtful; see the notes after them.", "structure": {"cell": {"a": 5.029, "c": 11.535}, "sites": [["Ti", "6c", 0, 0, 0.3749], ["V", "9d", 0.5, 0, 0.5], ["Fe", "3a", 0, 0, 0]], "relaxed_in": "r²SCAN", "starting_structure": "a guess, made by putting other elements into another crystal's structure, and relaxing or resizing it with learned potentials"}, "values": {"energy_to_exchange_two_nearby_atoms_eV": 0.38}, "ground_state": {"method": "r²SCAN", "program": "dft", "energy_above_hull_meV_per_atom": 10, "magnetic_order": "antiferromagnetic", "kind_of_order_is_decided_in_this_method": false}, "notes_on_the_results": {"notes": ["Those differ slightly, which adds to the error of any difference between the runs, and can by itself fail a check.", "The cheapest pair is Fe–V (2.41 Å), whose exchange takes 0.38 eV.", "The mean distance to the atoms that were nearest to each site goes from 2.41 to 2.45 Å with V on Fe's site (1 Fe and 5 V) and from 2.48 to 2.45 Å with Fe on V's site (5 V and 1 Fe).", "The exchanged atoms' moments: Fe −1.5 μB, against +0.5 on its own site. Each is counted in a sphere whose size follows the atom's shortest bond, so part of a change can come from that. It has a net moment of 0.54 μB.", "A learned potential (PET-OMat) gave DFT its first guesses, and found no other low minimum by pushing the atoms around this pair, leaving aside any in which it goes back. Also relaxed: Ti–V (2.81 Å), 0.35 eV higher; Ti–V (2.90 Å), 0.35 eV higher. That comparison is only on the relaxation's coarser k-points. A further pair was relaxed only with that potential, which puts Fe–Ti (2.94 Å) higher, though it can misrank them.", "The remaining notes are on the crystal's structure and ground state.", "The magnetic order is undecided, since the lowest states are too close to rank with confidence. DFT often gives a metal weak moments that the real one lacks, so this one's may not be real."]}, "run_times": {"this_property": ["The learned potential PET-OMat, relaxations of a supercell with an antisite pair (48 atoms, 4 defect positions): 25 s on 16 vCPUs (AMD EPYC).", "r²SCAN relaxation in a fixed cell (48 atoms, 3×3×3 k-mesh, spin-polarised, 5 steps): 83 min on 16 vCPUs (Intel Xeon).", "r²SCAN relaxation in a fixed cell (48 atoms, 3×3×3 k-mesh, spin-polarised, 5 steps): 60 min on 32 vCPUs (Intel Xeon).", "r²SCAN relaxation in a fixed cell, with its SCF unconverged (48 atoms, 3×3×3 k-mesh, spin-polarised): 18 min on 16 vCPUs (Intel Xeon).", "r²SCAN single point, 12 runs (spin-polarised): from 16 s (12 atoms, 864 k-points) to 33 min (48 atoms, 6×6×6 k-mesh) on 16 vCPUs, summing to 59 min.", "r²SCAN single point (12 atoms, 108 k-points, spin-polarised): 47 s on 4 vCPUs (Intel Xeon).", "r²SCAN relaxation in a fixed cell, 3 runs (48 atoms, 3×3×3 k-mesh, spin-polarised, 4 steps): 3.0 to 5.8 min each on 16 vCPUs (Intel Xeon), summing to 13 min.", "Together these used 78 vCPU-hours.", "Its runs, timed or not, include those on the perfect crystal."]}}